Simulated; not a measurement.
{"formula": "Sr(SCN)2", "space_group": "C2/c", "property": "refractive index and optical absorption", "method": {"name": "r²SCAN by independent particles, moved to HSE06's gap, without excitons, local fields, phonons or spin–orbit coupling", "program": "dft", "known_error": "In our tests on 54 crystals with direct gaps over 1.2 eV, it missed the refractive index measured below the gap by 3% on average, while Abbe numbers were about a quarter too high, and absorption near the edge was often only half the measured."}, "notes": ["Local fields, which are strong in a molecule or a molecular ion, would lower the index most along its bonds, and can halve the birefringence.", "Coordinates of k are in the reciprocal axes of the conventional cell.", "The remaining notes are on the crystal's structure and ground state.", "The gap in r²SCAN is typically 20 to 30% too narrow, by our tests."], "structure": {"cell": {"a": 10.011, "b": 6.614, "c": 8.126, "beta": 90.44}, "sites": [["Sr", "4e", 0, 0.095, 0.25], ["C", "8f", 0.1182, 0.3594, 0.8957], ["N", "8f", 0.0593, 0.2187, 0.9467], ["S", "8f", 0.2012, 0.4503, 0.3228]], "relaxed_in": "r²SCAN", "starting_structure": "a measured one from the Crystallography Open Database"}, "values": {"refractive_index_at_long_wavelengths": 1.91, "electronic_permittivity": 3.66, "refractive_index_at_589_nm": 1.97, "refractive_index_at_589_nm_by_polarisation": {"at 33° from c": 1.67, "at 33° from a": 2.02, "along b": 2.18}, "birefringence_at_long_wavelengths": 0.455, "birefringence_at_589_nm": 0.505, "abbe_number": 24, "onset_of_direct_absorption_at_1_per_μm_eV": 5.19, "onset_above_band_gap_eV": 0.18, "onset_of_direct_absorption_at_10_per_μm_eV": 5.51, "direct_absorption_at_589_nm_per_μm": 0, "efficiency_of_an_ideal_solar_cell_0.5_μm_thick_by_direct_absorption_percent": 0.0}, "ground_state": {"method": "r²SCAN", "program": "dft", "energy_above_hull_meV_per_atom": 144, "magnetic_order": "none"}, "notes_on_the_results": {"notes": ["Every transition is moved up by 0.77 eV, which makes the least direct gap 5.08 eV, as in HSE06. The band gap in HSE06 is 5.01 eV, and without phonons nothing is absorbed between the two.", "The transition across r²SCAN's least direct gap, at a point near k = (0.92, 0, −0.28), is weak: its Kane energy 2|p|²/m is 0.16 eV, as a mean over polarisations. The first transition at that point whose mean Kane energy is 1 eV or more lies 0.66 eV higher.", "Some polarisation reaches 1 per μm at 5.12 eV, and at 5.24 eV all of them do, a spread of 0.12 eV.", "Up to 12 eV, the mean ε₂, smoothed, has peaks of 10 at 6.3 eV and 3.5 at 10.5 eV.", "The onsets share the error of HSE06's gap. In our tests on crystals other than halides to which it gave 4 to 6 eV, HSE06 missed 14 measured band gaps by 0.4 eV on average, nearly always too narrow, and 28 edges of absorption by as much, either way."]}, "run_times": {"this_property": ["HSE06 single point with band energies (14 atoms, 24 k-points, bands at 8 k-points): 1.9 min on 16 vCPUs (Intel Xeon).", "r²SCAN single point with independent-particle optics, 2 runs (14 atoms, 60 k-points): 10 s (1 k-point for the optics, 39 empty bands) and 2.8 min (63 empty bands) on 4 vCPUs (AMD EPYC).", "Together these used 43 vCPU-minutes."]}}